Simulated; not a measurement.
{"formula": "ScNi2Sn", "space_group": "P6_3/mmc", "property": "Mössbauer parameters", "of": {"nucleus": "119Sn"}, "method": {"name": "r²SCAN", "program": "dft", "known_error": "In our tests its isomer shifts missed 27 measured ones by 0.12 mm/s on average, and its splittings were typically a quarter off, and too large for tin(II)."}, "notes": ["The parameters are for atoms at rest. Velocities are for the γ ray of 23.87 keV. The splitting has the sign of eQVzz, for the excited level's tabulated quadrupole moment Q of −132 mb (Stone, IAEA, INDC(NDS)-0833, 2021).", "The isomer shift is against CaSnO₃ or SnO₂, from the density at the nucleus by a straight line that is fitted to the measured shifts of 27 sites. How well it ranks similar crystals hasn't been tested.", "Spin–orbit coupling is left out, which can move the gradients at and beside Sn. In our tests it moved some heavy elements' by next to nothing, and Bi's in Bi₂Se₃ by over half."], "caution": "The crystal's structure or ground state is in some doubt; see the notes after the results.", "values": {"sites": {"Sn": {"isomer_shift_mm_per_s": 1.54, "quadrupole_splitting_mm_per_s": -1.65, "Vzz_1e21_V_per_m2": 19.9, "asymmetry": 0, "Vzz_axis": "along c"}}}, "structure": {"cell": {"a": 4.235, "c": 8.125}, "sites": [["Sc", "2c", "1/3", "2/3", 0.25], ["Ni", "4f", "1/3", "2/3", 0.5889], ["Sn", "2a", 0, 0, 0]], "relaxed_in": "r²SCAN", "starting_structure": "a calculated one from the Open Quantum Materials Database"}, "ground_state": {"method": "r²SCAN", "program": "dft", "energy_above_hull_meV_per_atom": 16, "magnetic_order": "none"}, "notes_on_the_results": {"notes": ["By Löwdin's projections, Sn's valence shell holds 1.42 s and 3.28 p electrons, of which the p orbital along the axis of Vzz holds 0.99 electrons, and the two across it 1.14 each on average. These counts move charge from anions to cations, so they compare only between sites with like neighbours, and to about 0.03 electron. In our tests an imbalance of under 0.2 electron followed the gradient poorly. In a few test crystals an s electron was worth about +3.6 mm/s of shift, and a p electron −0.4.", "The remaining notes are on the crystal's structure and ground state.", "Another structure of this formula, a measured one (COD 1522180) in space group Fm-3m, lies 11 meV per atom below the crystal."]}, "run_times": {"this_property": ["r²SCAN single point with electric field gradients (8 atoms, 3,610 k-points): 15 s on 16 vCPUs (AMD EPYC).", "r²SCAN single point with electric field gradients (8 atoms, 1,800 k-points): 18 s on 4 vCPUs (AMD EPYC).", "r²SCAN single point (8 atoms, 864 k-points): 14 s on 4 vCPUs (AMD EPYC).", "Together these used 6.1 vCPU-minutes."]}}